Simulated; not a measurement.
{"formula": "Cs2AgHgCl6", "space_group": "I4/mmm", "property": "band gap and magnetic moments under pressure", "method": {"name": "r²SCAN+rVV10, from cells of slightly less and more volume with the shape and atoms relaxed, at 0 K", "program": "dft", "known_error": "In our tests of r²SCAN on nine mostly stiff crystals without moments, the gap's dE/d ln V was on average 1.0 eV from the measured one and its dE/dP 7 meV per GPa, though a soft crystal's error per GPa can be many times that, and those tests say nothing of a magnet's slopes."}, "notes": ["The slopes leave out spin–orbit coupling, which can change them.", "The remaining notes are on the crystal's structure and ground state.", "r²SCAN+rVV10 can choose the wrong magnetic order, or give one to a crystal that really has none."], "caution": "The crystal's structure or ground state is in some doubt; see the notes after the results.", "structure": {"cell": {"a": 7.427, "c": 10.515}, "sites": [["Cs", "4d", 0, 0.5, 0.25], ["Ag", "2a", 0, 0, 0], ["Hg", "2b", 0, 0, 0.5], ["Cl", "4e", 0, 0, 0.2709], ["Cl", "8h", 0.2344, 0.2344, 0]], "relaxed_in": "r²SCAN+rVV10", "starting_structure": "a calculated one, made by putting other elements into a structure from the Materials Project or the Crystallography Open Database and relaxing it with the learned potential PET-OMat"}, "values": {"gap_slope_with_pressure_meV_per_GPa": -205, "gap_slope_with_log_volume_eV": 4.47, "least_direct_gap_slope_with_log_volume_eV": 2.49, "log_moment_slope_with_log_volume": 3.39, "hydrostatic_bulk_modulus_GPa": 21.7}, "ground_state": {"method": "r²SCAN+rVV10", "program": "dft", "energy_above_hull_meV_per_atom": 9, "band_gap_eV": 0.18, "band_gap_with_spin_orbit_eV": 0.17, "magnetic_order": "antiferromagnetic"}, "notes_on_the_results": {"notes": ["With 1% less and more volume (steps of 0.01 in ln V), and the shape and atoms relaxed, in the same magnetic order, the pressure changes by +0.22 and −0.21 GPa, which is a bulk modulus of 21.7 GPa. Each 1% of volume changes a by 0.34% and c by 0.32%.", "The r²SCAN+rVV10 gap changes by −47 meV when squeezed and by +42 meV when stretched, so dE/d ln V is 4.47 eV and dE/dP is −205.5 meV per GPa.", "The least direct gap changes by −26 meV when squeezed and by +24 meV when stretched, so its dE/d ln V is 2.49 eV and its dE/dP is −114.6 meV per GPa.", "The integral of the spin density's size, which is 0.08 μB per atom, changes by −3.64% when squeezed and by +3.13% when stretched, so d ln m/d ln V is 3.39.", "The remaining notes are on the crystal's structure and ground state.", "In r²SCAN+rVV10, a gap as narrow as this crystal's is often half the real one, or less."]}, "run_times": {"this_property": ["r²SCAN+rVV10 relaxation in a fixed cell, 7 runs (20 atoms, 64 k-points, spin-polarised): from 15 s (2 steps) to 48 s (4 steps) on 16 vCPUs, summing to 3.1 min.", "r²SCAN+rVV10 single point with band energies, 3 runs (20 atoms, 64 k-points, spin-polarised): from 21 s (bands at 93 k-points) to 30 s (bands at 90 k-points) on 16 vCPUs (AMD EPYC), summing to 77 s.", "Together these used 70 vCPU-minutes."]}}